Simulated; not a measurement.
{"formula": "Ce3Br7Cl", "space_group": "P3m1", "property": "relaxed structure and formation energy", "method": {"name": "r²SCAN+rVV10", "program": "dft", "known_error": "On layered crystals in our tests, it missed measured formation enthalpies by 0.08 eV per atom and volumes by 1.9% on average. Its competing phases and elements may have used any of our builds. Put on one zero, their energies agreed within 0.13 meV per atom in nine of ten, but about one magnetic run in fifty ended in another state."}, "notes": ["The hull is built from a list of measured and predicted phases of these elements, in the same method. Most of those were relaxed by a learned potential and then loosely by DFT, which in a few left the potential's cell as it was.", "The states at the Fermi level are averaged over about 0.1 eV.", "A label such as Br1 counts that element's sites, in the structure's order.", "The formation energy is relative to fcc Ce, solid Br₂ and Cl₂ molecules.", "Our list of phases has no other structure of this formula, so none was compared.", "r²SCAN leaves the 4f electron of trivalent Ce at the Fermi level, which can make an insulator a metal. A partly filled 4f shell has several states in r²SCAN, and a calculation can end in one that is up to 0.1 eV per atom above the lowest.", "Without a U, r²SCAN+rVV10 can turn an insulating oxide or halide with moments into a metal.", "r²SCAN+rVV10 can give a metal moments that are too large, or that the real one lacks, and can choose the wrong order.", "The moment on Ce is the spin alone, without the orbital moment, which opposes the spin and is usually larger."], "caution": "Some of these results are doubtful; see the notes after them.", "structure": {"cell": {"a": 8.783, "c": 6.159}, "sites": [["Ce", "3d", 0.1679, 0.8321, 0], ["Br", "1a", 0, 0, 0.2663], ["Br", "3d", 0.492, 0.508, 0.2621], ["Br", "3d", 0.8377, 0.1623, 0.7503], ["Cl", "1b", "1/3", "2/3", 0.7667]], "relaxed_in": "r²SCAN+rVV10", "before_relaxation": {"source": "a calculated one from the Alexandria database", "space_group": "P3m1", "cell": {"a": 8.796, "c": 6.781}, "sites": [["Ce", "3d", 0.1679, 0.8321, 0], ["Br", "1a", 0, 0, 0.2446], ["Br", "3d", 0.4916, 0.5084, 0.2376], ["Br", "3d", 0.8416, 0.1584, 0.7667], ["Cl", "1b", "1/3", "2/3", 0.7883]]}}, "values": {"formation_energy_eV_per_atom": -2.113, "energy_above_hull_meV_per_atom": 99, "cohesive_energy_eV_per_atom": 4.36, "band_gap_eV": 0.0, "states_at_fermi_level_per_eV_per_atom": 1.16, "unenhanced_sommerfeld_coefficient_mJ_per_K2_per_mol_of_atoms": 2.74, "density_g_per_cm3": 4.1, "volume_Å3_per_atom": 37.4, "magnetic_order": "ferromagnetic", "kind_of_order_is_decided_in_this_method": false, "net_moment_μB_per_formula_unit": 4.0, "dimensions_of_bonding": 2, "is_polar": true, "nearest_neighbours_Å": {"Ce–Cl": 2.9, "Ce–Br": 2.95}, "neighbours": {"Ce": "1 Cl at 2.90 Å and 5 Br (4 at 2.95 and 1 at 3.04 Å) [CeClBr₅ octahedron, angles 83 to 97°]", "Br1": "3 Ce at 3.04 Å", "Br2": "2 Ce at 2.95 Å (95° apart)", "Br3": "2 Ce at 2.95 Å (97° apart)", "Cl": "3 Ce at 2.90 Å"}, "lowest_mixture_of_other_formulas": [{"formula": "Ce2Br5", "space_group": "P2_1/m", "share_of_atoms": 0.636, "formation_energy_eV_per_atom": -2.117, "structure_is_from": "the Materials Project"}, {"formula": "CeBr2Cl", "space_group": "P2_1/m", "share_of_atoms": 0.364, "formation_energy_eV_per_atom": -2.378, "structure_is_from": "OQMD"}], "energy_above_that_mixture_meV_per_atom": 99}, "notes_on_the_results": {"notes": ["DFT reaches this structure both by itself and after a learned potential has taken the relaxation's first steps. No distortion of lower symmetry was looked for, except any that an order of spins or orbitals brings, so the crystal may be unstable against one.", "Through its 5 Br and 1 Cl, Ce shares edges with 4 Ce.", "The strongest bonds, judged by their lengths, form layers, and the shortest contact between those is Br–Br at 3.87 Å.", "The magnetic order is undecided, since the runs disagree on how the lowest states rank.", "Any gap is under 0.05 eV. Its Fermi level lies less than 0.1 eV above a gap of about 0.6 eV, with 1 electron between them for every 11 atoms."]}, "run_times": {"relaxation_and_ground_state": ["The learned potential PET-MAD, first guess at the structure, which DFT may not use (11 atoms): 19 s on 4 vCPUs (AMD EPYC).", "r²SCAN+rVV10 single point, 6 runs (11 atoms, spin-polarised): from 2.7 min (72 k-points, light settings) to 9.8 min (60 k-points, light settings) on 4 vCPUs (Intel Xeon), summing to 40 min.", "r²SCAN+rVV10 single point, 11 runs (spin-polarised, light settings): from 3.1 min (11 atoms, 60 k-points) to 22 min (22 atoms, 36 k-points) on 16 vCPUs (Intel Xeon), summing to 88 min.", "r²SCAN+rVV10 relaxation, 4 runs (11 atoms, spin-polarised): from 6.8 min (36 k-points, 2 steps) to 10 min (36 k-points, 6 steps) on 16 vCPUs (Intel Xeon), summing to 32 min.", "r²SCAN+rVV10 relaxation, 4 runs (spin-polarised): from 8.5 min (11 atoms, 288 k-points, 5 steps) to 48 min (22 atoms, 144 k-points, 4 steps) on 32 vCPUs (Intel Xeon), summing to 1.9 h.", "r²SCAN+rVV10 relaxation, with its SCF unconverged, 6 runs (spin-polarised): from 2.6 min (11 atoms, 36 k-points) to 28 min (22 atoms, 144 k-points) on 16 vCPUs (Intel Xeon), summing to 64 min.", "r²SCAN+rVV10 single point (11 atoms, 60 k-points, light settings): 25 s on 4 vCPUs (Intel Xeon).", "r²SCAN+rVV10 single point with band energies, 2 runs (11 atoms, 288 k-points, spin-polarised): 3.8 min (bands at 20 k-points) and 4.5 min (bands at 69 k-points) on 16 vCPUs (Intel Xeon).", "Together these used 116 vCPU-hours."]}}